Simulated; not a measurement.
{"formula": "Sc6NiAl2", "space_group": "P-62m", "property": "a calculation that gave no result", "of": {"calculation": "magnetocrystalline anisotropy", "settings": {"functional": "r2SCAN", "self-consistent": false}}, "method": {"name": "magnetocrystalline anisotropy, for the crystal as relaxed in r²SCAN", "program": "dft"}, "notes": ["The remaining notes are on the crystal's structure and ground state.", "r²SCAN can give a metal moments that are too large, or that the real one lacks, and can choose the wrong order."], "structure": {"cell": {"a": 7.993, "c": 3.418}, "sites": [["Sc", "3f", 0.398, 0, 0], ["Sc", "3g", 0.7549, 0, 0.5], ["Ni", "1a", 0, 0, 0], ["Al", "2d", "1/3", "2/3", 0.5]], "relaxed_in": "r²SCAN", "starting_structure": "a calculated one from the Open Quantum Materials Database"}, "ground_state": {"method": "r²SCAN", "program": "dft", "energy_above_hull_meV_per_atom": 23, "magnetic_order": "ferromagnetic"}, "notes_on_the_results": {"notes": ["The anisotropy is not settled, since the spins' response to spin–orbit coupling could not be solved."]}, "run_times": {"this_calculation": ["r²SCAN single point with force-theorem magnetic anisotropy, stopped by an error (9 atoms, 275 k-points, spin-polarised): 42 s on 16 vCPUs (AMD EPYC)."]}}